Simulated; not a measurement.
{"formula": "Pt4CuZn", "space_group": "P4/mmm", "property": "optical response and colour of a metal", "method": {"name": "r²SCAN", "program": "dft", "known_error": "In our tests on 21 metals, its reflectance near 633 nm missed the measured one by 4 percentage points in the median, but by 19 to 28 in copper, TiN and AuAl₂, and in an earlier test by 38 in VN."}, "notes": ["The spectrum is that of independent particles, without local fields or spin–orbit coupling. The free electrons' damping isn't calculated, but taken as 0.1 eV. The transitions between bands are smeared by 0.1 eV, and their lifetimes, which would smooth peaks and dips, are left out.", "A reflectance is a flat surface's at normal incidence, and the colour is that of its mirror reflection in daylight. They and ε are means over polarisations. The film is free-standing and has that mean ε, and the sunlight is AM1.5G. The sphere is far smaller than the wavelength, and a value for a range is a mean over photon energy.", "The lowest plasmon is taken as the first energy at which ε₁ rises through zero with an ε₂ under 2, or under 5 if that zero is sharp. The strongest peak of energy loss can lie far higher. Over 8 eV ε₁ often grazes zero, so the plasmon can be many eV wide, and another zero could have counted. Its energy hasn't been tested against measurement."], "structure": {"cell": {"a": 2.764, "c": 11.229}, "sites": [["Pt", "2g", 0, 0, 0.3395], ["Pt", "2h", 0.5, 0.5, 0.1574], ["Cu", "1a", 0, 0, 0], ["Zn", "1d", 0.5, 0.5, 0.5]], "relaxed_in": "r²SCAN", "starting_structure": "a calculated one from the Alexandria database"}, "values": {"unscreened_plasma_energy_of_free_electrons_eV": 6.91, "least_unscreened_plasma_energy_over_polarisations_eV": 5.27, "polarisation_of_plasmon_and_onset": "across c", "lowest_plasmon_eV": 22.59, "interband_onset_eV": null, "reflectance_percent": {"450 nm": 58, "550 nm": 66, "633 nm": 69, "650 nm": 69}, "permittivity_at_633_nm": {"ε1": -13, "ε2": 20}, "interband_ε2": {"0.5 eV": 50, "0.75 eV": 45, "1 eV": 35, "1.25 eV": 32, "1.5 eV": 26, "2 eV": 19, "3 eV": 11, "5 eV": 5.6}, "plasmonic_quality_−ε1/ε2_at_633_nm": 0.65, "colour_CIELAB": {"L*": 85, "a*": 0, "b*": 7, "C*": 7}, "sunlight_absorbed_by_an_opaque_piece_percent": 29, "daylight_through_a_10_nm_film_percent": 24, "width_of_hyperbolic_range_eV": 0.0, "absorption_of_a_small_sphere_in_water_um2_per_um3": {"400 to 700 nm": 17, "700 to 1350 nm": 3.6}, "mean_interband_ε2_from_800_to_2500_nm": 37}, "ground_state": {"method": "r²SCAN", "program": "dft", "energy_above_hull_meV_per_atom": 36, "magnetic_order": "none"}, "notes_on_the_results": {"notes": ["The free electrons' plasma energy is 6.91 eV (7.6 across c and 5.3 along c). The plasmon is given for light polarised across c, where the crystal conducts best. That polarisation's ε₁ first rises through zero at 5.34 eV, but with an ε₂ of 5.1 that is too damped to count as a plasmon. The lowest zero that is sharp, or has little loss, is the plasmon at 22.59 eV.", "For light polarised across c, the ε₂ of the transitions between bands is already over 1 at 0.3 eV, the lowest energy that is looked at, so no onset is given. A clear window, in which it stays under 1 just above the plasmon, is looked for only where the plasmon lies under 5 eV.", "At 633 nm, depending on the polarisation, it reflects 72% across c and 63% along c, a contrast of 9 points.", "The absorption of a small sphere of it in water has no strong, clear peak between 0.5 and 5 eV, but rises to 77 μm² per μm³ by 5 eV. The sphere's plasmon needs ε₁ near −3.5 and a small ε₂.", "From 7.14 eV to 8 eV, the highest that is looked at, ε₁ is negative for one polarisation and positive for another, and that is the widest of several such stretches. But to count as hyperbolic it has to be larger in size than ε₂ in both, and no such range is 0.05 eV wide. Within that stretch it comes nearest at 7.48 eV, where ε is −0.18 + 5.1i across c and 0.24 + 4.4i along c."]}, "run_times": {"this_property": ["r²SCAN single point with independent-particle optics (6 atoms, 676 k-points, 338-point k-mesh for the optics, 103 bands, k·p interpolation between the k-points): 1.9 min on 4 vCPUs (AMD EPYC)."]}}